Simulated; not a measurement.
{"formula": "Ba3Te2O9", "space_group": "R-3c", "property": "band gap", "method": {"name": "HSE06, without phonons or spin–orbit coupling, but for the values that name the coupling", "program": "dft", "known_error": "In our tests on crystals other than halides to which it gave 4 to 6 eV, HSE06 missed 14 measured band gaps by 0.4 eV on average, nearly always too narrow, and 28 edges of absorption by as much, either way."}, "notes": ["The change that spin–orbit coupling makes to the gap is from HSE06 made self-consistent with it."], "structure": {"cell": {"a": 10.184, "c": 14.294}, "sites": [["Ba", "18e", 0.3389, 0, 0.25], ["Te", "12c", 0, 0, 0.1489], ["O", "18e", 0.8571, 0, 0.25], ["O", "36f", 0.0024, 0.1664, 0.4072]], "relaxed_in": "r²SCAN", "starting_structure": "a calculated one from the Alexandria database"}, "values": {"band_gap_eV": 4.51, "gap_type": "direct", "valence_top_at": "Γ", "conduction_bottom_at": "Γ", "least_direct_gap_eV": 4.51, "band_gap_with_spin_orbit_eV": 4.52, "least_direct_gap_with_spin_orbit_eV": 4.52}, "ground_state": {"method": "r²SCAN", "program": "dft", "energy_above_hull_meV_per_atom": 7, "band_gap_eV": 3.4, "band_gap_with_spin_orbit_eV": 3.41, "magnetic_order": "none"}, "notes_on_the_results": {"notes": ["The remaining notes are on the crystal's structure and ground state.", "The crystal lies 7 meV per atom above another structure of this formula, a measured one (COD 1524605) in space group P6_3/mmc."]}, "run_times": {"this_property": ["HSE06 single point with band energies (28 atoms, 3×3×3 k-mesh, bands at 3 k-points): 39 s on 16 vCPUs (AMD EPYC).", "HSE06 single point (28 atoms, 3×3×3 k-mesh): 22 s on 16 vCPUs (AMD EPYC).", "HSE06+SOC single point (28 atoms, 3×3×3 k-mesh): 2.2 min on 32 vCPUs (AMD EPYC).", "Together these used 86 vCPU-minutes."]}}